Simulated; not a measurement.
{"material": "amorphous SiO₂/largely crystalline HfO₂ with an oxide layer of Ba", "family": "dipole layers between amorphous silica and largely crystalline hafnia", "design": {"dopant": "Ba", "codopant": null, "share": 50}, "added_cations_1e14_per_cm2": {"Ba": 7.26}, "method": "Learned potentials made this structure. NEP89 quenched the two films, and PET-MAD relaxed them, and then, with every mass set to 25 u, melted the middle of the stack at 5000 K, held it at 3200 K for 4.5 ps, cooled it to 1400 K in 9 ps and then to 100 K, and relaxed it. r²SCAN at 500 eV (PAW, Γ point, dipole correction) then relaxed it for up to 12 steps, towards 0.12 eV/Å. Atoms tagged 0 stayed where the potentials put them, and those tagged 2 moved as one body. The undoped stacks' and crystalline oxides' values were calculated beforehand in the DFT code, with the same PAW files. A threshold shift is the vacuum step of a blank, which is the same stack with a layer of HfO₂, less this stack's.", "check_against_measurements": "This method missed its check: for six elements, differences between mean shifts were 0.32 V off, where 0.25 was allowed and predicting no change gives 0.44. That supports a large change's direction, and not its size. The other quantities are unchecked. No measured shift was compared for Ba.", "limits": "There is no silicon channel, gate metal or fixed charge, and the layer was put at the interface by hand. The potentials have no explicit long-range electrostatics. PET-MAD's energies favour large dipoles more than r²SCAN's do, so it probably exaggerates differences between layers. The slab's free faces can set its gap. The melt's height is fixed by an assumed volume for each oxide, which the added thickness mostly repeats.", "note": "This is one small glass. Its step scatters from glass to glass by 0.6 to 1.2 V, depending on the layer, so only the mean of many is a prediction. A state's shares are as the DFT code divides it among the atoms, and another division would give other shares.", "zero_of_the_shifts": "The blank only adds HfO₂ to HfO₂, which should shift nothing, yet its vacuum step lies 0.26 ± 0.05 V from that of the stack with no layer, for an unknown cause. So the zero of these shifts is unsure by about that much, and those from the blank were mostly more negative than the measured ones.", "threshold_shift_of_all_cells_V": {"mean": -1.329, "standard_error": 0.079, "cells": 126, "mean_from_the_stack_with_no_layer": -1.066}, "r2SCAN": {"vacuum_step_hafnia_less_silica_eV": -1.574, "slab_gap_eV": 3.698, "highest_filled_state_shares": {"O": 0.92, "Si": 0.03, "Hf": 0.02, "Ba": 0.03}, "lowest_empty_state_shares": {"O": 0.39, "Si": 0.0, "Hf": 0.61, "Ba": 0.01}, "threshold_shift_V": -0.332, "largest_force_left_eV_per_angstrom": 0.187, "dopants": {"Ba": {"effective_coordination_number": 5.69, "oxygen_bond_angstrom": 2.708, "share_of_its_oxygens_on_Si": 0.51, "share_of_its_oxygens_on_Hf": 0.51}}, "Si_O_Si_bridges": 44, "oxygens_on_one_Si": 9, "O_O_bonds": 0}, "structure_from_the_learned_potentials": {"cell_angstrom": [10.5, 10.5, 30.0], "elements": "O O O O O Si O Si O O O O Si O Si O Si O Si O O O O Si O Si Si Si O Si O O O Si O Si Si O Si Si O O Si O O Si O Si O O O O O O O Si Si O O O O Si O O O O O O Si O O Si O Hf O O O O Hf Hf O O Hf O O Hf O O Hf O Hf O O O O O Hf O Hf O O O O O O O Hf O O O Hf Hf Hf O O Hf O Hf Hf O O O Hf Hf Hf O O O O O O Hf Hf Hf O O Hf O O O O O O Hf O O O O Ba Ba O O Ba Ba Ba O Ba O Ba Ba", "tags": "0001011101010110011000000001011011100000001011011100110001011111101111011222212112112211212122221211222212212112211212122211112221121112111112121111111111111111", "positions_angstrom": [[1.98, 3.914, 8.158], [7.871, 2.614, 8.276], [5.545, 5.747, 6.78], [3.134, 4.156, 10.837], [4.013, 0.08, 6.199], [6.74, 1.856, 13.309], [5.742, 4.778, 10.723], [0.149, 5.177, 14.737], [9.98, 6.447, 5.398], [5.579, 1.582, 14.386], [4.756, 4.007, 8.547], [6.538, 3.407, 12.76], [0.583, 4.335, 8.887], [6.775, 0.842, 12.047], [1.388, 0.946, 12.394], [0.914, 9.46, 9.137], [7.845, 2.907, 6.66], [8.777, 9.546, 12.15], [2.016, 0.053, 9.706], [8.814, 4.104, 6.139], [8.344, 1.584, 5.825], [6.611, 7.559, 8.457], [1.002, 4.284, 5.744], [5.262, 9.753, 6.816], [1.362, 9.98, 6.623], [8.335, 0.04, 6.347], [10.143, 5.045, 6.238], [7.902, 10.47, 11.204], [5.351, 8.254, 6.192], [2.355, 8.765, 11.777], [2.684, 1.408, 13.177], [2.798, 0.661, 8.451], [10.262, 6.512, 13.953], [4.715, 7.388, 12.228], [8.161, 1.794, 14.1], [9.176, 7.733, 6.036], [5.084, 4.227, 6.978], [10.095, 8.07, 7.333], [2.203, 3.553, 6.57], [0.196, 9.522, 7.688], [6.27, 3.27, 6.41], [4.989, 9.603, 8.403], [7.096, 4.38, 11.522], [9.394, 0.018, 7.602], [7.101, 9.592, 10.065], [4.356, 4.728, 9.894], [2.123, 1.965, 6.265], [2.474, 5.866, 10.783], [7.798, 5.663, 12.084], [3.535, 6.122, 9.525], [6.756, 10.362, 6.687], [8.835, 9.25, 5.418], [1.28, 9.728, 12.566], [3.608, 8.544, 12.769], [10.26, 2.956, 9.06], [2.582, 0.539, 6.852], [6.294, 7.138, 6.909], [2.998, 9.618, 10.567], [7.734, 7.048, 6.228], [9.669, 3.966, 14.057], [8.779, 1.048, 10.307], [9.705, 2.353, 14.228], [10.224, 1.825, 15.626], [1.715, 7.374, 11.222], [1.398, 1.125, 10.754], [10.331, 5.324, 7.84], [3.641, 6.139, 12.07], [0.95, 5.256, 10.212], [8.781, 2.488, 9.598], [1.655, 4.608, 14.746], [3.7, 4.014, 6.161], [5.909, 8.682, 9.464], [7.045, 1.001, 19.637], [1.875, 7.382, 23.074], [5.373, 0.699, 24.602], [0.125, 1.012, 22.776], [5.372, 3.506, 24.54], [1.996, 2.371, 20.966], [8.876, 2.132, 23.07], [5.456, 5.944, 17.725], [3.964, 6.6, 18.815], [1.873, 0.699, 24.597], [3.648, 1.076, 20.426], [7.974, 10.347, 17.31], [5.377, 8.759, 24.548], [5.376, 7.383, 23.079], [3.344, 1.498, 18.534], [2.254, 10.082, 20.318], [3.626, 10.047, 24.174], [1.865, 7.502, 20.843], [0.127, 10.049, 24.172], [5.403, 7.244, 21.003], [3.625, 1.013, 22.782], [8.876, 5.946, 24.6], [5.37, 5.945, 24.602], [7.129, 8.791, 22.597], [1.91, 10.429, 18.136], [0.125, 6.265, 22.78], [7.54, 8.35, 17.314], [4.924, 9.966, 20.465], [1.874, 5.945, 24.595], [3.625, 6.266, 22.78], [1.871, 3.506, 24.535], [7.124, 6.267, 22.787], [0.017, 1.59, 12.993], [3.618, 3.535, 22.585], [0.122, 4.795, 24.164], [0.057, 9.663, 18.53], [0.125, 8.786, 22.594], [8.926, 2.226, 20.955], [0.186, 3.044, 20.378], [3.621, 4.796, 24.166], [5.374, 2.131, 23.073], [8.571, 4.802, 20.177], [0.324, 1.713, 18.881], [7.126, 10.049, 24.178], [5.267, 2.331, 20.936], [1.874, 2.131, 23.066], [6.954, 9.804, 20.7], [1.878, 8.757, 24.543], [8.874, 3.507, 24.538], [0.12, 3.537, 22.581], [9.004, 0.754, 18.797], [7.218, 6.448, 20.286], [0.008, 8.486, 20.252], [9.002, 10.02, 20.46], [7.123, 3.54, 22.587], [7.125, 1.016, 22.788], [8.877, 8.758, 24.552], [0.692, 4.454, 19.115], [6.0, 4.783, 19.596], [7.123, 4.796, 24.171], [7.201, 3.121, 20.185], [3.606, 8.331, 20.034], [8.856, 7.426, 21.04], [8.88, 0.7, 24.599], [9.562, 5.394, 18.288], [10.161, 7.112, 18.838], [5.174, 4.456, 16.555], [7.039, 8.362, 19.371], [1.953, 0.175, 16.217], [3.634, 8.789, 22.592], [10.108, 5.138, 16.361], [8.876, 7.385, 23.08], [5.841, 7.618, 16.646], [8.193, 2.824, 18.403], [5.227, 7.952, 10.754], [8.17, 3.55, 10.643], [3.726, 3.793, 13.435], [10.016, 9.626, 14.808], [5.732, 7.194, 13.389], [7.574, 6.25, 18.133], [3.373, 4.794, 20.415], [1.584, 3.031, 16.784], [6.177, 2.062, 16.915], [8.652, 7.882, 15.88], [3.925, 10.051, 14.823], [3.245, 9.008, 18.204], [7.501, 5.973, 14.587], [9.548, 7.219, 11.344]]}, "structure_after_r2SCAN": {"cell_angstrom": [10.5, 10.5, 30.0], "elements": "O O O O O Si O Si O O O O Si O Si O Si O Si O O O O Si O Si Si Si O Si O O O Si O Si Si O Si Si O O Si O O Si O Si O O O O O O O Si Si O O O O Si O O O O O O Si O O Si O Hf O O O O Hf Hf O O Hf O O Hf O O Hf O Hf O O O O O Hf O Hf O O O O O O O Hf O O O Hf Hf Hf O O Hf O Hf Hf O O O Hf Hf Hf O O O O O O Hf Hf Hf O O Hf O O O O O O Hf O O O O Ba Ba O O Ba Ba Ba O Ba O Ba Ba", "tags": "0001011101010110011000000001011011100000001011011100110001011111101111011222212112112211212122221211222212212112211212122211112221121112111112121111111111111111", "positions_angstrom": [[1.98, 3.914, 8.158], [7.871, 2.614, 8.276], [5.545, 5.747, 6.78], [3.106, 4.196, 10.806], [4.013, 0.08, 6.199], [6.836, 1.821, 13.344], [5.699, 4.616, 10.776], [0.335, 5.106, 14.48], [9.98, 6.447, 5.398], [5.625, 1.499, 14.347], [4.756, 4.007, 8.547], [6.691, 3.38, 12.791], [0.583, 4.335, 8.887], [6.942, 0.824, 12.088], [1.338, 0.967, 12.352], [0.914, 9.46, 9.137], [7.845, 2.907, 6.66], [8.863, 9.452, 12.016], [1.999, 0.069, 9.702], [8.814, 4.104, 6.139], [8.344, 1.584, 5.825], [6.611, 7.559, 8.457], [1.002, 4.284, 5.744], [5.262, 9.753, 6.816], [1.362, 9.98, 6.623], [8.335, 0.04, 6.347], [10.143, 5.045, 6.238], [7.984, 10.437, 11.159], [5.351, 8.254, 6.192], [2.403, 8.808, 11.76], [2.566, 1.612, 13.078], [2.798, 0.661, 8.451], [10.381, 6.368, 13.628], [4.742, 7.432, 12.23], [8.161, 1.832, 14.309], [9.176, 7.733, 6.036], [5.084, 4.227, 6.978], [10.095, 8.07, 7.333], [2.203, 3.553, 6.57], [0.196, 9.522, 7.688], [6.27, 3.27, 6.41], [4.989, 9.603, 8.403], [7.125, 4.347, 11.5], [9.394, 0.018, 7.602], [7.1, 9.642, 10.021], [4.353, 4.727, 9.885], [2.123, 1.965, 6.265], [2.506, 5.904, 10.769], [7.752, 5.709, 11.959], [3.59, 6.146, 9.518], [6.756, 10.362, 6.687], [8.835, 9.25, 5.418], [1.314, 9.756, 12.509], [3.633, 8.58, 12.774], [10.26, 2.956, 9.06], [2.582, 0.539, 6.852], [6.294, 7.138, 6.909], [3.026, 9.675, 10.554], [7.734, 7.048, 6.228], [9.834, 3.831, 13.994], [8.83, 1.032, 10.267], [9.753, 2.245, 14.313], [10.332, 1.763, 15.73], [1.785, 7.409, 11.192], [1.317, 1.134, 10.711], [10.331, 5.324, 7.84], [3.71, 6.164, 12.057], [0.976, 5.295, 10.179], [8.795, 2.473, 9.582], [1.862, 4.614, 14.464], [3.7, 4.014, 6.161], [5.922, 8.7, 9.454], [7.61, 1.222, 19.171], [2.377, 7.544, 22.756], [5.875, 0.861, 24.283], [0.627, 1.175, 22.457], [5.874, 3.668, 24.221], [2.521, 2.486, 20.654], [9.378, 2.294, 22.751], [5.886, 6.016, 17.516], [4.372, 6.751, 18.511], [2.375, 0.862, 24.278], [4.191, 1.233, 20.118], [8.438, 10.37, 16.948], [5.878, 8.921, 24.23], [5.878, 7.545, 22.76], [3.903, 1.661, 18.225], [2.833, 10.222, 19.989], [4.128, 10.21, 23.855], [2.356, 7.646, 20.492], [0.629, 10.212, 23.853], [5.83, 7.363, 20.69], [4.126, 1.176, 22.463], [9.377, 6.109, 24.281], [5.872, 6.108, 24.283], [7.631, 8.953, 22.278], [2.444, 10.565, 17.852], [0.627, 6.428, 22.461], [8.006, 8.39, 17.093], [5.484, 10.129, 20.156], [2.375, 6.108, 24.276], [4.126, 6.428, 22.461], [2.373, 3.668, 24.216], [7.626, 6.429, 22.468], [-0.081, 1.388, 13.07], [4.12, 3.698, 22.266], [0.624, 4.957, 23.846], [0.607, 9.695, 18.083], [0.626, 8.948, 22.275], [9.405, 2.366, 20.672], [0.694, 3.047, 20.061], [4.123, 4.958, 23.847], [5.876, 2.294, 22.754], [8.938, 4.998, 20.02], [0.9, 1.733, 18.567], [7.628, 10.211, 23.859], [5.829, 2.426, 20.637], [2.376, 2.293, 22.747], [7.519, 10.086, 20.376], [2.38, 8.919, 24.225], [9.375, 3.67, 24.22], [0.622, 3.699, 22.262], [9.533, 0.889, 18.274], [7.674, 6.634, 20.045], [0.466, 8.526, 19.828], [9.533, 10.177, 19.96], [7.625, 3.702, 22.268], [7.627, 1.179, 22.47], [9.378, 8.92, 24.233], [1.099, 4.508, 18.844], [6.394, 4.889, 19.303], [7.625, 4.959, 23.852], [7.698, 3.313, 19.904], [4.139, 8.494, 19.731], [9.332, 7.612, 20.741], [9.382, 0.862, 24.28], [9.888, 5.316, 18.031], [10.521, 7.13, 18.524], [5.604, 4.579, 16.294], [7.513, 8.547, 19.148], [2.452, 0.235, 15.944], [4.135, 8.952, 22.273], [10.4, 5.141, 16.118], [9.378, 7.548, 22.761], [6.268, 7.74, 16.436], [8.851, 3.195, 18.134], [5.266, 7.975, 10.762], [8.207, 3.543, 10.627], [3.914, 3.694, 13.228], [10.628, 9.57, 14.92], [5.738, 7.343, 13.44], [7.971, 6.354, 17.911], [3.683, 5.011, 20.116], [1.992, 3.028, 16.405], [6.464, 2.167, 16.713], [9.071, 7.833, 15.669], [4.597, 9.483, 15.02], [3.86, 9.188, 17.864], [7.711, 6.037, 14.419], [9.603, 7.213, 11.159]]}, "run_times": ["melt and quench of 2 cells with the learned potential PET-MAD, 64 runs (160 atoms): 2,282 to 7,462 s each on 4 vCPUs (AMD EPYC, Intel Xeon).", "r²SCAN relaxation, 126 runs (160 atoms): 100 to 864 s each on 16 vCPUs (AMD EPYC, Intel Xeon).", "HSE06 single point, 4 runs (160 atoms): 441 to 710 s each on 16 vCPUs (AMD EPYC, Intel Xeon)."]}